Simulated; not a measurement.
{"formula": "CaBiCuS3", "space_group": "P2_1/m", "property": "electronic permittivity and Born charges", "method": {"name": "HSE06 perturbation theory, with the ions held, on the structure from r²SCAN", "program": "dft", "known_error": "In our tests of HSE06 on 19 crystals without moments, the electronic permittivity was typically 2% from the measured one, and at worst 35% too low."}, "notes": ["The indices and the reflectance, at normal incidence, hold well below the gap and above the vibrations, and the polarisability is by Clausius and Mossotti's relation. A single permittivity is a mean over directions, and the single index and the reflectance follow from the mean electronic permittivity. The principal indices are listed lowest first, and the birefringence is their spread.", "Tensors have x along a and y in the plane of a and b, and a Born tensor is that of the atom at its site's listed position, with a row for each direction of the field. An element's sites are numbered in the structure's order.", "The structure's stability wasn't tested in HSE06.", "The remaining notes are on the crystal's structure and ground state.", "r²SCAN puts Cu's and Ag's filled d levels too high, so such a compound's gap is typically 0.6 to 1.1 eV too narrow, and can close.", "With spin–orbit coupling a gap in r²SCAN is usually too narrow, so it needn't be nearer the real one than the gap without."], "caution": "Some of these results are doubtful; see the notes after them.", "structure": {"cell": {"a": 8.256, "b": 3.881, "c": 8.512, "beta": 101.06}, "sites": [["Ca", "2e", 0.1717, 0.25, 0.2329], ["Bi", "2e", 0.6644, 0.25, 0.1734], ["Cu", "2e", 0.0818, 0.25, 0.5799], ["S", "2e", 0.099, 0.25, 0.8647], ["S", "2e", 0.5873, 0.25, 0.8367], ["S", "2e", 0.789, 0.25, 0.5041]], "relaxed_in": "r²SCAN", "starting_structure": "a calculated one from the Alexandria database"}, "values": {"electronic_permittivity": 7.48, "refractive_index": 2.73, "principal_refractive_indices": [2.496, 2.822, 2.87], "birefringence": 0.373, "reflectance_below_the_gap": 0.216, "electronic_polarisability_Å3_per_formula_unit": 21.8, "electronic_permittivity_tensor": [[6.93, 0, 0.96], [0, 7.96, 0], [0.96, 0, 7.53]], "born_charges_e": [{"site": "Ca", "mean": 3.06, "tensor": [[3.25, 0, -0.54], [0, 2.82, 0], [-0.7, 0, 3.11]]}, {"site": "Bi", "mean": 4.89, "tensor": [[4.09, 0, 1.91], [0, 5.78, 0], [1.73, 0, 4.82]]}, {"site": "Cu", "mean": 0.61, "tensor": [[0.47, 0, 0.15], [0, 0.85, 0], [0.14, 0, 0.49]]}, {"site": "S1", "mean": -3.04, "tensor": [[-3.17, 0, -0.39], [0, -3.71, 0], [-0.37, 0, -2.23]]}, {"site": "S2", "mean": -3.11, "tensor": [[-3.23, 0, -0.57], [0, -3.6, 0], [-0.3, 0, -2.5]]}, {"site": "S3", "mean": -2.41, "tensor": [[-1.42, 0, -0.56], [0, -2.13, 0], [-0.51, 0, -3.7]]}]}, "ground_state": {"method": "r²SCAN", "program": "dft", "energy_above_hull_meV_per_atom": 57, "magnetic_order": "none"}, "notes_on_the_results": {"notes": ["Where the gap without exact exchange is narrow or closed, as it is here, HSE06's electronic permittivity can be far off. In our test on PbS, as HSE06 relaxed it, it was 24% too low.", "Spin–orbit coupling more than halves the gap in r²SCAN, so these values, which leave it out, may be far off."]}, "run_times": {"this_property": ["HSE06 single point (12 atoms, 36 k-points): 30 s on 16 vCPUs (Intel Xeon).", "HSE06 DFPT permittivity and Born charges with their ground state (12 atoms, 36 k-points, further k-points of its own for the field's response): 3.5 min on 32 vCPUs (Intel Xeon).", "Together these used 2.0 vCPU-hours."]}}